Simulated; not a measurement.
{"formula": "Ag2SnTe3", "space_group": "Imm2", "property": "surface energy and work function", "of": {"face": "(0 1 1)", "terminations": ["half a plane of Ag, with Te at 0.53 Å beneath it as cut", "half a plane of Ag, with Te at 1.35 Å beneath it as cut"]}, "method": {"name": "r²SCAN+rVV10 on a slab", "program": "dft", "known_error": "In our r²SCAN tests, work functions were 0.2 eV too low on average and up to 0.7 (37 faces of 16 crystals), and five elements' mean surface energies within 21% of measurement; compounds' are untested."}, "notes": ["The surface stress is rough: in our test on one face of a metal, it went from 0.8 to 1.9 N/m with the mesh and the thickness.", "The cut leaves half of one plane on each side, and a face that ends in a whole plane can have very different values.", "The cut breaks 8.8 Ag–Te (2.74 to 2.79 Å) bonds per nm², for the two new faces together.", "The slab's two sides differ, so its energy and stress are their means, and any pair of numbers is in the order of the terminations.", "The slab is bare and stoichiometric. A learned potential (PET-OMat) chose its cut and starting positions, from which r²SCAN+rVV10 relaxed it, with its middle held. A reconstruction may have been missed, and no other thickness was tried.", "The values leave out spin–orbit coupling.", "The remaining notes are on the crystal's structure and ground state.", "r²SCAN+rVV10 puts Cu's and Ag's filled d levels too high, so such a compound's gap is typically 0.6 to 1.1 eV too narrow, and can close."], "caution": "Some of these results are doubtful; see the notes after them.", "values": {"mean_surface_energy_J_per_m2": 0.35, "work_function_eV": [4.85, 4.57], "mean_tensile_surface_stress_averaged_over_directions_N_per_m": 0.1, "outer_atoms_move_out_from_slab_middle_A": [{"Ag": -1.41}, {"Ag": -1.48}]}, "structure": {"cell": {"a": 4.559, "b": 13.509, "c": 6.414}, "sites": [["Ag", "4d", 0, 0.3336, 0], ["Sn", "2a", 0, 0, 0.0315], ["Te", "2b", 0, 0.5, 0.2583], ["Te", "4d", 0, 0.1709, 0.2625]], "relaxed_in": "r²SCAN+rVV10", "starting_structure": "a calculated one, made by putting other elements into a structure from the Materials Project or the Crystallography Open Database and relaxing it with the learned potential PET-OMat", "slab": {"atoms": 36, "thickness_A": 17.4, "surface_cell": {"a": 7.82, "b": 9.12, "gamma": 107.0}}}, "ground_state": {"method": "r²SCAN+rVV10", "program": "dft", "energy_above_hull_meV_per_atom": 41, "magnetic_order": "none"}, "notes_on_the_results": {"notes": ["Relaxing forms new Ag–Ag bonds of 2.96 Å.", "It moves Ag atoms by up to 1.9 Å, so the values are of a face that has rearranged, and may no longer end as it was cut.", "The atoms of so soft a crystal can stay where the learned potential left them, with forces under the limit, so the outer atoms' moves are unsure."]}, "run_times": {"this_property": ["The learned potential PET-OMat, first guess at the structure, which DFT may not use (6 atoms): 6 s on 4 vCPUs (AMD EPYC).", "The learned potential PET-OMat, screening and relaxations of candidate slabs, 3 runs (at most 112 atoms): from 32 s (1 face) to 3.3 min (14 faces) on 16 vCPUs, summing to 4.8 min.", "r²SCAN+rVV10 relaxation in a fixed cell (12 atoms, 48 k-points, cell with vacuum, 6 steps): 68 s on 4 vCPUs (AMD EPYC 9R45).", "r²SCAN+rVV10 relaxation in a fixed cell (24 atoms, 25 k-points, cell with vacuum, 6 steps): 51 s on 16 vCPUs (AMD EPYC).", "r²SCAN+rVV10 single point, 3 runs: from 40 s (12 atoms, 108 k-points, cell with vacuum) to 2.6 min (6 atoms, 1,080 k-points) on 4 vCPUs, summing to 4.1 min.", "r²SCAN+rVV10 single point, 2 runs: 41 s (12 atoms, 504 k-points) and 3.0 min (24 atoms, 49 k-points, cell with vacuum) on 16 vCPUs.", "r²SCAN+rVV10 relaxation in a fixed cell (36 atoms, 20 k-points, cell with vacuum, 6 steps): 2.2 min on 16 vCPUs (AMD EPYC).", "r²SCAN+rVV10 single point (36 atoms, 42 k-points, cell with vacuum): 2.4 min on 16 vCPUs (AMD EPYC).", "Together these used 4.0 vCPU-hours.", "These runs were for 3 cuts of its faces together."]}}